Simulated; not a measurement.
{"material": "amorphous Nb₀.₉Zr₀.₁O₂.₄₅ on monolayer WS₂", "family": "amorphous insulators on monolayer channels", "design": {"channel": "WS2", "host": "Nb", "guest": "Zr", "share": 0.1, "nitrogen": 0}, "what": "one periodic stack of amorphous Nb₀.₉Zr₀.₁O₂.₄₅ and monolayer WS₂, with two interfaces", "formula": "Nb28W12Zr3H8O80S24", "method": "A stack is periodic, with one perfect trigonal prismatic sheet of 12 formula units between the two faces of a film of the insulator. The film was melted and quenched alone by the learned potential PET-MAD, with every mass set to 25 u, and four hydrogens on each face, which extra anions balance (two H₂O in an oxide). Restraints kept it within 21 Å, the anions apart, and each hydrogen on an anion near its face. That potential, with D3's dispersion, laid the sheet on the film and set the stack's height. Then r²SCAN+rVV10 relaxed its atoms for up to about eight steps at Γ, and r²SCAN at one other k-point lined up the sheet and the film's middle by the potentials at their atoms. The insulator's edges are medians over 6 cells of the glass alone, which PET-MAD quenched and r²SCAN relaxed. They are from PBE0 with 1/ε∞ of exact exchange, in one snapshot of PET-MAD's zero-point and 300 K vibrations. The sheet is cut from the 2H crystal, as r²SCAN+rVV10 relaxes that. Its edges are the free sheet's in HSE06, each moved as spin–orbit coupling moves r²SCAN's. The code is our DFT code, but for the crystal, the spin–orbit shifts and the glass's ε∞, which are VASP's.", "check_against_measurements": {"summary": "This method failed its check, against 20 barriers for holes by photoemission on MoS₂ and WS₂ of one or more layers. A change of insulator was 1.31 eV off (root mean square), where 0.5 was allowed and predicting no change gives 1.28. The values were 1.0 eV off, and the worst, one each of TiO₂ and ZnO, 2.5 eV. Three changes of channel on silica were 0.95 eV off, against 0.57. Six conduction edges by internal photoemission were from 0.4 eV too low to 1.4 eV too high. These figures are from before hydrogen was tethered to the anions in the melt. The channel's gap, which the barrier for electrons subtracts, is unchecked, as are the density, the permittivity and the bonds.", "properties": {}}, "caveats": ["The barriers rest on the dipoles of the film's faces, which the potential and the assumed amount of hydrogen set, and the standard errors leave that out. The potential feels no long-range field, and nothing keeps a film unpolarised. So a stack's barriers are for the film's middle, between faces whose own can differ by 2 eV. An insulator that is grown on a sheet may meet it quite differently, and its screening of the sheet's gap isn't included.", "A stack has a gap if r²SCAN gives it over 0.3 eV at its one k-point. The others are averaged in, and the mean is unsound if they are the majority.", "By our own rule, a cell is partly crystallised if its cations' strongest Bragg peak is over half a perfect crystal's. Glassy ones have 0.15 to 0.4 of it, and some lie between.", "The hybrid's gaps of these glasses can miss those of real films by about 2 eV either way. Silica's is 9.9 eV against a measured 8.9 (Afanas'ev and Stesmans, 2000).", "The quick quench leaves defects in some films, such as molecules of water, or silicon with under four anions."], "this_stack": {"electron_barrier_ev": -0.042, "hole_barrier_ev": 3.334, "r2scan_gap_at_one_k_point_ev": 1.403}, "mean_of_all_stacks": {"electron_barrier_ev": 0.109, "hole_barrier_ev": 3.181, "percent_with_a_gap": 100.0}, "partly_crystallised": false, "strongest_bragg_peak_of_the_cations": 0.289, "closest_pair_across_without_hydrogen": {"atoms": "S–O", "angstrom": 2.81}, "hydrogens_on_no_anion": 0, "oxygens_with_two_or_more_hydrogens": 3, "quench_ps": 13.8, "structure_from_learned_potential": {"lattice_angstrom": [[10.97, 0.0, 0.0], [-5.485, 9.5, 0.0], [0.0, 0.0, 24.776]], "sites_fractional": [["W", 0.1692, 0.6658, 0.0622], ["S", 0.8371, 0.3327, 0.9983], ["S", 0.8374, 0.3343, 0.1238], ["W", 0.3374, 0.9995, 0.0616], ["S", 0.0036, 0.6661, 0.9981], ["S", 0.0021, 0.6679, 0.1236], ["W", 0.1707, 0.1667, 0.0614], ["S", 0.8357, 0.8331, 0.9982], ["S", 0.8369, 0.832, 0.1244], ["W", 0.3363, 0.4993, 0.0613], ["S", 0.004, 0.1668, 0.9987], ["S", 0.0047, 0.1676, 0.1248], ["W", 0.504, 0.8331, 0.0618], ["S", 0.1695, 0.5005, 0.9992], ["S", 0.1705, 0.4998, 0.1248], ["W", 0.503, 0.3323, 0.0618], ["S", 0.1714, 0.9999, 0.9981], ["S", 0.1699, 0.9992, 0.124], ["W", 0.6699, 0.6659, 0.0612], ["S", 0.3373, 0.3335, 0.9983], ["S", 0.3365, 0.3334, 0.1246], ["W", 0.8379, 0.9998, 0.0622], ["S", 0.5029, 0.6664, 0.9983], ["S", 0.5034, 0.6661, 0.1243], ["W", 0.6707, 0.1663, 0.0617], ["S", 0.3358, 0.8312, 0.9995], ["S", 0.3369, 0.8333, 0.1249], ["W", 0.8364, 0.4998, 0.061], ["S", 0.5042, 0.1658, 0.9987], ["S", 0.5039, 0.1661, 0.1248], ["W", 0.0029, 0.8334, 0.0607], ["S", 0.6689, 0.4983, 0.9986], ["S", 0.6706, 0.5001, 0.1244], ["W", 0.0041, 0.3336, 0.0616], ["S", 0.6723, 0.9998, 0.9996], ["S", 0.6705, 0.0003, 0.1251], ["O", 0.2053, 0.968, 0.5614], ["Zr", 0.42, 0.5555, 0.8507], ["Nb", 0.9198, 0.9419, 0.4085], ["Nb", 0.7906, 0.5063, 0.5321], ["O", 0.3925, 0.1082, 0.4859], ["Nb", 0.1055, 0.4549, 0.5213], ["O", 0.2018, 0.1396, 0.6534], ["O", 0.351, 0.9406, 0.3752], ["O", 0.1667, 0.4677, 0.5907], ["Nb", 0.0172, 0.239, 0.3633], ["O", 0.83, 0.2302, 0.3566], ["O", 0.305, 0.0552, 0.7621], ["O", 0.7951, 0.4708, 0.6114], ["Nb", 0.3158, 0.1293, 0.6096], ["O", 0.2631, 0.4059, 0.4979], ["O", 0.3723, 0.7321, 0.825], ["O", 0.5146, 0.6766, 0.4521], ["O", 0.3469, 0.8265, 0.7342], ["O", 0.269, 0.6852, 0.2671], ["Nb", 0.8162, 0.2628, 0.4436], ["Nb", 0.1114, 0.7812, 0.5404], ["O", 0.4325, 0.8666, 0.4552], ["Nb", 0.6697, 0.8957, 0.6794], ["O", 0.3904, 0.3385, 0.7277], ["O", 0.4218, 0.4819, 0.3519], ["O", 0.4534, 0.4133, 0.4457], ["O", 0.0046, 0.5322, 0.2249], ["Nb", 0.2475, 0.6364, 0.7604], ["O", 0.5629, 0.3202, 0.3036], ["O", 0.8199, 0.8496, 0.4736], ["Nb", 0.9376, 0.5284, 0.7731], ["Nb", 0.7216, 0.2891, 0.3082], ["O", 0.5034, 0.8246, 0.6329], ["O", 0.8202, 0.3983, 0.717], ["O", 0.6469, 0.0751, 0.4538], ["O", 0.7304, 0.3348, 0.5029], ["O", 0.793, 0.3594, 0.8177], ["Nb", 0.4298, 0.0197, 0.7222], ["Nb", 0.8543, 0.8972, 0.5533], ["O", 0.5727, 0.7437, 0.724], ["O", 0.0861, 0.6157, 0.7204], ["O", 0.6127, 0.7689, 0.8576], ["O", 0.338, 0.2658, 0.5493], ["Nb", 0.2977, 0.2175, 0.7867], ["O", 0.7265, 0.9145, 0.3955], ["O", 0.4309, 0.5005, 0.6311], ["O", 0.6938, 0.5349, 0.3765], ["O", 0.3126, 0.5884, 0.6891], ["O", 0.6426, 0.5387, 0.6897], ["O", 0.8988, 0.9144, 0.8297], ["O", 0.934, 0.447, 0.4225], ["Nb", 0.474, 0.0804, 0.4278], ["O", 0.5311, 0.0473, 0.7977], ["Nb", 0.5461, 0.9056, 0.8448], ["O", 0.5861, 0.573, 0.7876], ["O", 0.3894, 0.3383, 0.8412], ["O", 0.6206, 0.5267, 0.5446], ["O", 0.5777, 0.228, 0.726], ["O", 0.558, 0.0562, 0.3003], ["O", 0.8408, 0.609, 0.4692], ["O", 0.3756, 0.015, 0.6514], ["O", 0.3372, 0.6585, 0.3723], ["Nb", 0.4676, 0.5348, 0.716], ["O", 0.0946, 0.0475, 0.444], ["Nb", 0.2654, 0.7571, 0.4103], ["Nb", 0.755, 0.7106, 0.8267], ["O", 0.0942, 0.5465, 0.8137], ["Nb", 0.5143, 0.385, 0.3681], ["O", 0.1783, 0.062, 0.8598], ["Zr", 0.8946, 0.6041, 0.3921], ["O", 0.9397, 0.2953, 0.5107], ["O", 0.1902, 0.3218, 0.4021], ["O", 0.7642, 0.2671, 0.2428], ["O", 0.6404, 0.0435, 0.7033], ["O", 0.887, 0.6615, 0.7871], ["O", 0.0051, 0.5616, 0.5355], ["Nb", 0.917, 0.0746, 0.7876], ["O", 0.7763, 0.8714, 0.6252], ["Zr", 0.2784, 0.2137, 0.4646], ["O", 0.9899, 0.0723, 0.3398], ["O", 0.9988, 0.0619, 0.5529], ["O", 0.6357, 0.2568, 0.3999], ["O", 0.3201, 0.505, 0.7758], ["O", 0.8398, 0.9662, 0.7273], ["Nb", 0.7248, 0.2076, 0.7715], ["Nb", 0.67, 0.3939, 0.6686], ["O", 0.9379, 0.8045, 0.376], ["O", 0.9039, 0.2315, 0.7551], ["Nb", 0.4347, 0.4717, 0.5575], ["O", 0.5119, 0.9529, 0.9065], ["Nb", 0.3531, 0.5209, 0.4227], ["O", 0.0097, 0.2203, 0.8674], ["O", 0.6881, 0.919, 0.5316], ["O", 0.3764, 0.19, 0.394], ["O", 0.1039, 0.6807, 0.3562], ["O", 0.2326, 0.7441, 0.5876], ["O", 0.9317, 0.7588, 0.5589], ["O", 0.7451, 0.056, 0.8217], ["O", 0.1158, 0.1779, 0.7759], ["O", 0.7522, 0.6308, 0.8867], ["Nb", 0.0855, 0.5594, 0.2935], ["O", 0.0883, 0.3984, 0.3107], ["Nb", 0.6266, 0.8762, 0.4608], ["O", 0.5131, 0.2821, 0.6263], ["O", 0.2897, 0.4893, 0.9031], ["O", 0.1465, 0.7856, 0.466], ["O", 0.4197, 0.6398, 0.5507], ["O", 0.8738, 0.4831, 0.319], ["O", 0.9243, 0.1631, 0.431], ["Nb", 0.3358, 0.6623, 0.6142], ["O", 0.2137, 0.5799, 0.458], ["H", 0.9128, 0.4479, 0.2186], ["H", 0.4659, 0.006, 0.3182], ["H", 0.5458, 0.0287, 0.2629], ["H", 0.3463, 0.7011, 0.2906], ["H", 0.0761, 0.3208, 0.8644], ["H", 0.2255, 0.0288, 0.8834], ["H", 0.0546, 0.1885, 0.8929], ["H", 0.0836, 0.9833, 0.8522]]}, "structure_after_r2scan": {"lattice_angstrom": [[10.97, 0.0, 0.0], [-5.485, 9.5, 0.0], [0.0, 0.0, 24.776]], "sites_fractional": [["W", 0.1713, 0.6977, 0.062], ["S", 0.8383, 0.3645, 0.9978], ["S", 0.8391, 0.3655, 0.1238], ["W", 0.3388, 0.0312, 0.0618], ["S", 0.0056, 0.698, 0.9977], ["S", 0.0045, 0.6993, 0.1244], ["W", 0.1726, 0.1986, 0.0613], ["S", 0.8381, 0.865, 0.9978], ["S", 0.8386, 0.8639, 0.1247], ["W", 0.3384, 0.531, 0.0612], ["S", 0.0048, 0.1978, 0.9983], ["S", 0.0062, 0.199, 0.1248], ["W", 0.5053, 0.8647, 0.0614], ["S", 0.1721, 0.5325, 0.998], ["S", 0.1726, 0.531, 0.1248], ["W", 0.5053, 0.3641, 0.0621], ["S", 0.173, 0.0321, 0.998], ["S", 0.1714, 0.0313, 0.1245], ["W", 0.6718, 0.6976, 0.0612], ["S", 0.3402, 0.3648, 0.9982], ["S", 0.3383, 0.3648, 0.125], ["W", 0.8389, 0.0313, 0.062], ["S", 0.5047, 0.6976, 0.9976], ["S", 0.5051, 0.6977, 0.1244], ["W", 0.672, 0.1978, 0.0617], ["S", 0.3368, 0.8636, 0.999], ["S", 0.3389, 0.8646, 0.1252], ["W", 0.8386, 0.532, 0.061], ["S", 0.5054, 0.1977, 0.9983], ["S", 0.5055, 0.1974, 0.1254], ["W", 0.005, 0.8648, 0.0609], ["S", 0.6703, 0.5298, 0.9985], ["S", 0.6725, 0.5318, 0.125], ["W", 0.006, 0.3655, 0.0612], ["S", 0.6739, 0.0322, 0.999], ["S", 0.6717, 0.0309, 0.1253], ["O", 0.203, 0.9549, 0.5591], ["Zr", 0.405, 0.53, 0.8502], ["Nb", 0.9206, 0.9383, 0.4077], ["Nb", 0.7893, 0.4979, 0.5327], ["O", 0.3964, 0.1002, 0.4876], ["Nb", 0.1044, 0.444, 0.5209], ["O", 0.2023, 0.1224, 0.6525], ["O", 0.3564, 0.9346, 0.3762], ["O", 0.168, 0.4536, 0.5889], ["Nb", 0.0233, 0.2348, 0.3609], ["O", 0.8336, 0.2251, 0.3573], ["O", 0.3066, 0.0443, 0.7576], ["O", 0.7935, 0.4608, 0.6112], ["Nb", 0.316, 0.114, 0.6082], ["O", 0.262, 0.3937, 0.4963], ["O", 0.3672, 0.7124, 0.8248], ["O", 0.5185, 0.6701, 0.4516], ["O", 0.3437, 0.8125, 0.7339], ["O", 0.2716, 0.6828, 0.2684], ["Nb", 0.82, 0.2551, 0.4422], ["Nb", 0.1107, 0.7671, 0.5398], ["O", 0.4349, 0.8596, 0.4564], ["Nb", 0.6779, 0.8869, 0.6831], ["O", 0.3843, 0.324, 0.7269], ["O", 0.4298, 0.4781, 0.3531], ["O", 0.4549, 0.4054, 0.4472], ["O", 0.0016, 0.5409, 0.2256], ["Nb", 0.243, 0.623, 0.7609], ["O", 0.5675, 0.3152, 0.3048], ["O", 0.8217, 0.8474, 0.474], ["Nb", 0.9341, 0.5225, 0.7698], ["Nb", 0.7263, 0.285, 0.3084], ["O", 0.5048, 0.811, 0.6333], ["O", 0.8207, 0.3882, 0.715], ["O", 0.6525, 0.0681, 0.4581], ["O", 0.7323, 0.3287, 0.5022], ["O", 0.7912, 0.3524, 0.8162], ["Nb", 0.4325, 0.0054, 0.7199], ["Nb", 0.8536, 0.8821, 0.555], ["O", 0.5683, 0.7305, 0.7238], ["O", 0.0837, 0.605, 0.7182], ["O", 0.6089, 0.7537, 0.8556], ["O", 0.3344, 0.2543, 0.5493], ["Nb", 0.294, 0.1996, 0.786], ["O", 0.7277, 0.9114, 0.396], ["O", 0.4282, 0.4912, 0.6304], ["O", 0.697, 0.521, 0.3811], ["O", 0.3094, 0.5753, 0.6887], ["O", 0.6372, 0.5239, 0.6895], ["O", 0.8954, 0.9011, 0.831], ["O", 0.9375, 0.4411, 0.4246], ["Nb", 0.4784, 0.0698, 0.4302], ["O", 0.5308, 0.0332, 0.7964], ["Nb", 0.5437, 0.8904, 0.8439], ["O", 0.5725, 0.5562, 0.7865], ["O", 0.3889, 0.3252, 0.8395], ["O", 0.6196, 0.5183, 0.5447], ["O", 0.5774, 0.2166, 0.7252], ["O", 0.5625, 0.0515, 0.2999], ["O", 0.8457, 0.6064, 0.4707], ["O", 0.3768, 0.0003, 0.6489], ["O", 0.3411, 0.6513, 0.3723], ["Nb", 0.4613, 0.5194, 0.7163], ["O", 0.0951, 0.0402, 0.4436], ["Nb", 0.2697, 0.7487, 0.4103], ["Nb", 0.7472, 0.6962, 0.8247], ["O", 0.0883, 0.5417, 0.8123], ["Nb", 0.5176, 0.3763, 0.3694], ["O", 0.193, 0.044, 0.8566], ["Zr", 0.9015, 0.6017, 0.394], ["O", 0.94, 0.2824, 0.5104], ["O", 0.195, 0.3158, 0.3988], ["O", 0.7718, 0.2667, 0.2434], ["O", 0.6371, 0.0302, 0.7022], ["O", 0.877, 0.6521, 0.7809], ["O", 0.0032, 0.5489, 0.5356], ["Nb", 0.9191, 0.0682, 0.7952], ["O", 0.7789, 0.8606, 0.6273], ["Zr", 0.2801, 0.203, 0.465], ["O", 0.9928, 0.0659, 0.3386], ["O", 0.9977, 0.0465, 0.5546], ["O", 0.6376, 0.2433, 0.4006], ["O", 0.3111, 0.4881, 0.775], ["O", 0.8327, 0.9547, 0.7338], ["Nb", 0.7239, 0.1977, 0.7725], ["Nb", 0.6673, 0.3815, 0.6681], ["O", 0.9344, 0.7975, 0.3756], ["O", 0.8971, 0.2144, 0.7548], ["Nb", 0.4323, 0.4601, 0.5572], ["O", 0.5066, 0.9291, 0.9059], ["Nb", 0.3568, 0.5129, 0.4236], ["O", 0.0238, 0.2079, 0.866], ["O", 0.6852, 0.9036, 0.5346], ["O", 0.3801, 0.1819, 0.3955], ["O", 0.1079, 0.6749, 0.357], ["O", 0.2328, 0.7311, 0.5858], ["O", 0.9305, 0.7451, 0.56], ["O", 0.747, 0.0521, 0.8275], ["O", 0.114, 0.1651, 0.7748], ["O", 0.7432, 0.6072, 0.8818], ["Nb", 0.0861, 0.5574, 0.292], ["O", 0.0846, 0.3937, 0.3087], ["Nb", 0.6314, 0.8694, 0.4628], ["O", 0.5103, 0.2711, 0.6255], ["O", 0.2392, 0.4373, 0.8893], ["O", 0.1444, 0.7719, 0.4649], ["O", 0.4178, 0.6276, 0.549], ["O", 0.8763, 0.4786, 0.3212], ["O", 0.9322, 0.1588, 0.4292], ["Nb", 0.341, 0.6543, 0.6144], ["O", 0.2175, 0.5716, 0.4576], ["H", 0.9127, 0.4562, 0.2162], ["H", 0.4694, 0.0032, 0.3171], ["H", 0.5525, 0.0226, 0.2627], ["H", 0.3503, 0.6952, 0.2904], ["H", 0.1254, 0.3136, 0.8748], ["H", 0.2131, 0.0791, 0.8934], ["H", 0.9747, 0.191, 0.8998], ["H", 0.0906, 0.9824, 0.8547]]}, "definitions": "The barrier for holes is the channel's valence edge less the insulator's, and that for electrons is the insulator's conduction edge less the channel's. By our own rule, the glass's valence edge passes over one filled level for every 20 anions, which in oxides usually puts it 0.2 to 0.7 eV under the highest, and with nitrogen can put it further. Its conduction edge passes over up to as many empty levels that are spread over fewer than ten atoms.", "run_times": ["r²SCAN and HSE06 on the channel in our DFT code, 2 runs (3 to 12 atoms): 22 to 28 s each on 16 vCPUs (AMD EPYC, Intel Xeon).", "melt, quench and vibrations of the glass with PET-MAD, 6 runs (100 atoms): 1,898 to 2,114 s each on 4 vCPUs (AMD EPYC).", "r²SCAN relaxation of the glass in our DFT code, 6 runs (100 atoms): 199 to 458 s each on 16 vCPUs (AMD EPYC).", "levels of the glass in our DFT code, once with HSE06 and twice with dielectric-dependent PBE0, 6 runs (100 atoms): 321 to 491 s each on 16 vCPUs (AMD EPYC, Intel Xeon).", "melt and quench of the film with PET-MAD, 16 runs (119 atoms): 1,903 to 3,352 s each on 4 vCPUs (AMD EPYC).", "relaxation of the sheet on the film with PET-MAD and D3, 16 runs (155 atoms): 372 to 665 s each on 4 vCPUs (AMD EPYC, Intel Xeon).", "r²SCAN+rVV10 relaxation of the stack in our DFT code, 16 runs (155 atoms): 57 to 175 s each on 16 vCPUs (AMD EPYC, Intel Xeon)."]}